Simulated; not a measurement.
{"formula": "Mg7In6", "space_group": "R-3m", "property": "orbital make-up of the electronic states", "method": {"name": "r²SCAN, with Löwdin's projections of the states", "program": "our DFT code", "known_error": "In our tests on 61 crystals, our DFT code and VASP agreed within 0.05 eV on a centre and 1 point on a share nine times in ten, but another choice of orbitals often changes a share by 10 to 60% of itself, and typically moves a centre by 0.1 eV, or by 0.3 for an early metal's d and 0.7 for a metal's p."}, "notes": ["Our DFT code projects the states on free atoms' orbitals, made orthogonal by Löwdin's method, and our own script averages over energy, so counts and shares are approximate.", "A shell's centre is the mean energy of the middle 80% of its filled states, over all its element's atoms, and its marks are the means around their 10% and 90% points. Its count includes its share of the bonds, so a formally empty shell has one too.", "Energies are from the Fermi level, and states are counted down to −17 eV. A shell may have gaps between its marks, so its centre is a mean and needn't be a level. Weight in a distant band can pull a mark far out, and the centre too.", "Densities of states are of both spins, and are converged to about 5%, except beside narrow peaks and in dips. Those at the Fermi level are averaged over about 0.1 eV, so beside a steep edge they take in its tail.", "The rest of the states lies in shells that aren't named, such as most elements' outer s, or in no orbital, as between the atoms. Most metals' empty p shells aren't projected on, so their neighbours' counts and shares take in part of that weight.", "These states are calculated without spin–orbit coupling, which would split In 5p."], "values": {"filled_shells": {"In 5s": {"electrons_per_atom": 1.5, "centre_eV": -4.91, "lower_mark_eV": -7.8, "upper_mark_eV": -1.3}, "In 5p": {"electrons_per_atom": 2.5, "centre_eV": -2.83, "lower_mark_eV": -6.5, "upper_mark_eV": -0.5}}, "states_at_the_fermi_level_per_eV_per_atom": 0.41, "mean_states_per_eV_per_atom_in_ranges_from_the_fermi_level": {"−1.5 to 0 eV": 0.4, "−0.3 to 0 eV": 0.42, "0 to 0.3 eV": 0.43, "0 to 1.5 eV": 0.43}, "shares_at_the_fermi_level_percent": {"In 5p": 55, "In 5s": 13, "the rest": 31}, "states_at_the_fermi_level_per_eV_per_atom_of_its_element": {"In 5s": 0.12, "In 5p": 0.49}}, "structure": {"cell": {"a": 5.955, "c": 30.279}, "sites": [["Mg", "3a", 0, 0, 0], ["Mg", "18h", 0.1661, 0.8339, 0.7474], ["In", "6c", 0, 0, 0.1671], ["In", "6c", 0, 0, 0.3447], ["In", "6c", 0, 0, 0.4501]], "relaxed_in": "r²SCAN", "starting_structure": "a calculated one from the Alexandria database"}, "ground_state": {"method": "r²SCAN", "program": "our DFT code", "energy_above_hull_meV_per_atom": 120, "magnetic_order": "none"}, "notes_on_the_results": {"notes": ["Within 1.5 eV of the Fermi level the density of states, per eV and atom and averaged over about 0.1 eV, is highest (0.47) at +1.05 eV. Within 1.5 eV of the Fermi level it is lowest (0.37) at −0.45 eV."]}, "run_times": {"this_property": ["Our DFT code, r²SCAN single point with density of states (13 atoms, 7×7×7 k-mesh, 13×13×13 k-mesh for the density of states): 32 s on 16 vCPUs (AMD EPYC)."]}}